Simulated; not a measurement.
{"formula": "Ca3SiO5", "space_group": "R3m", "property": "Bader charges", "method": {"name": "r²SCAN, with Bader's analysis of the density", "program": "our DFT code", "known_error": "In our tests on over 100 crystals, our DFT code's and VASP's mean charges of an element differed by 0.01 e in the median, and by about 0.3 e at most, in perchlorates, where our DFT code's match a calculation with all the electrons."}, "notes": ["Sites are numbered by element in the order of the structure's list, and are given only where an element's atoms differ by 0.05 e or more.", "A Bader charge is not an oxidation state: in a salt it's usually smaller, and in an alloy it also counts how the atoms share the space.", "Our own script averages the atoms' charges, and gives any maximum of the density on a bond between two like atoms of a non-metal or metalloid to those atoms.", "The remaining notes are on the crystal's structure and ground state.", "The gap in r²SCAN is typically 20 to 30% too narrow, by our tests."], "structure": {"cell": {"a": 7.119, "c": 25.142}, "sites": [["Ca", "9b", 0.1504, 0.8496, 0], ["Ca", "9b", 0.1663, 0.8337, 0.7769], ["Ca", "9b", 0.1829, 0.8171, 0.5547], ["Si", "3a", 0, 0, 0.2239], ["Si", "3a", 0, 0, 0.4379], ["Si", "3a", 0, 0, 0.6587], ["O", "3a", 0, 0, 0.059], ["O", "3a", 0, 0, 0.1595], ["O", "3a", 0, 0, 0.3721], ["O", "3a", 0, 0, 0.5928], ["O", "3a", 0, 0, 0.8294], ["O", "3a", 0, 0, 0.945], ["O", "9b", 0.1239, 0.8761, 0.6816], ["O", "9b", 0.125, 0.875, 0.4599], ["O", "9b", 0.208, 0.792, 0.9109]], "relaxed_in": "r²SCAN", "starting_structure": "a calculated one from the Materials Project"}, "values": {"mean_charges_e": {"Ca": 1.58, "Si": 3.3, "O": -1.61}, "charges_of_unlike_sites_e": {"O1": -1.49, "O2": -1.64, "O3": -1.65, "O4": -1.65, "O5": -1.49, "O6": -1.46, "O7": -1.63, "O8": -1.64, "O9": -1.63}, "mean_basin_volumes_Å3": {"Ca": 12.4, "Si": 2.8, "O": 16.5}}, "ground_state": {"method": "r²SCAN", "program": "our DFT code", "energy_above_hull_meV_per_atom": 52, "magnetic_order": "none"}, "notes_on_the_results": {"notes": ["The remaining notes are on the crystal's structure and ground state.", "Another structure of this formula, one from the Materials Project in space group P-1, lies 36 meV per atom below the crystal."]}, "run_times": {"this_property": ["Our DFT code, r²SCAN single point with Bader charges (27 atoms, 128 k-points): 10 s on 16 vCPUs (AMD EPYC)."]}}